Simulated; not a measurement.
{"formula": "VRhPd2", "space_group": "Pmmn", "property": "Bader charges", "method": {"name": "r²SCAN, with Bader's analysis of the density", "program": "our DFT code", "known_error": "In our tests on over 100 crystals, our DFT code's and VASP's mean charges of an element differed by 0.01 e in the median, and by about 0.3 e at most, in perchlorates, where our DFT code's match a calculation with all the electrons."}, "notes": ["A Bader charge is not an oxidation state: in a salt it's usually smaller, and in an alloy it also counts how the atoms share the space.", "Our own script averages the atoms' charges, and gives any maximum of the density on a bond between two like atoms of a non-metal or metalloid to those atoms.", "Electrons between the atoms, as in an electride, count as an atom's unless the density has a maximum there.", "The remaining notes are on the crystal's structure and ground state.", "r²SCAN can give a metal moments that are too large, or that the real one lacks, and can choose the wrong order."], "values": {"mean_charges_e": {"V": 1.28, "Rh": -0.43, "Pd": -0.43}, "mean_basin_volumes_Å3": {"V": 9.6, "Rh": 15.7, "Pd": 15.5}}, "structure": {"origin_choice": 2, "cell": {"a": 4.312, "b": 5.403, "c": 4.827}, "sites": [["V", "2a", 0.25, 0.25, 0.1491], ["Rh", "2b", 0.25, 0.75, 0.149], ["Pd", "4e", 0.25, 0.5002, 0.6632]], "relaxed_in": "r²SCAN", "starting_structure": "a calculated one from the Alexandria database"}, "ground_state": {"method": "r²SCAN", "program": "our DFT code", "energy_above_hull_meV_per_atom": 60, "magnetic_order": "antiferromagnetic"}, "run_times": {"this_property": ["Our DFT code, r²SCAN single point with Bader charges (16 atoms, 392 k-points, spin-polarised): 1.7 min on 16 vCPUs (AMD EPYC)."]}}